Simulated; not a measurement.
{"formula": "Li2SrTa2O7", "space_group": "Cmcm", "property": "band gap", "method": {"name": "HSE06, without phonons or spin–orbit coupling, but for the values that name the coupling", "program": "dft", "known_error": "In our tests on 25 oxides of early transition metals to which it gave 2 to 4 eV, HSE06 missed the measured gap, mostly an edge of absorption, by 0.4 eV on average, and was usually too wide."}, "notes": ["The change that spin–orbit coupling makes to the gap is from HSE06 made self-consistent with it.", "Coordinates of k are in the reciprocal axes of the conventional cell."], "structure": {"cell": {"a": 18.1, "b": 5.586, "c": 5.576}, "sites": [["Li", "8e", 0.24, 0, 0], ["Sr", "4c", 0, 0.2449, 0.25], ["Ta", "8g", 0.1155, 0.7463, 0.25], ["O", "4c", 0, 0.7911, 0.25], ["O", "8e", 0.115, 0, 0], ["O", "8e", 0.4044, 0, 0], ["O", "8g", 0.2182, 0.7202, 0.25]], "relaxed_in": "r²SCAN", "starting_structure": "a calculated one from the Materials Project"}, "values": {"band_gap_eV": 3.86, "gap_type": "direct", "valence_top_at": "zone-boundary point k = (1, 0, 0)", "conduction_bottom_at": "zone-boundary point k = (1, 0, 0)", "least_direct_gap_eV": 3.86, "band_gap_with_spin_orbit_eV": 3.85, "least_direct_gap_with_spin_orbit_eV": 3.85}, "measured": ["The measured optical gap is about 3.9 eV, at an unstated temperature, by diffuse reflectance, on a powder, taken here to be of the form with space group Cmcm (Shimizu et al., 2004).", "A measured optical gap includes the effect of vibrations, which usually narrow it, by as much as 1 eV in the widest gaps. The exciton's binding lowers it too, and only some calculations include that. It can lie above a calculated one where the gap is indirect or forbidden, or where it is read from a Tauc plot, which depends on the kind of transition that is assumed."], "ground_state": {"method": "r²SCAN", "program": "dft", "energy_above_hull_meV_per_atom": 0, "band_gap_eV": 2.87, "band_gap_with_spin_orbit_eV": 2.86, "magnetic_order": "none"}, "notes_on_the_results": {"notes": ["The conduction bands are as low at Γ, to within 0.01 eV."]}, "run_times": {"this_property": ["HSE06 single point with band energies, 2 runs (24 atoms): 17 s (15 k-points, bands at 1 k-point) and 34 s (36 k-points, bands at 4 k-points) on 16 vCPUs (AMD EPYC).", "HSE06+SOC single point with band energies (24 atoms, 15 k-points, bands at 1 k-point): 84 s on 32 vCPUs (AMD EPYC).", "Together these used 58 vCPU-minutes."]}}